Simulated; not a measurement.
{"formula": "CsNa2Be6(BO3)5", "space_group": "C2", "property": "Pockels effect", "method": {"name": "r²SCAN perturbation theory for χ⁽²⁾, the Raman tensors, the Born charges and the vibrations at Γ, in a clamped cell at 0 K and at low optical frequency", "program": "The DFT code, with our own scripts for combining those by Veithen, Gonze and Ghosez's formula", "known_error": "In our tests on ten bulk crystals with gaps over 1.5 eV in r²SCAN, a main entry was typically 16% from the measured one and 0.6 to 1.3 times it, but three or four times off against films of AlN and GaN, and other entries were rougher."}, "notes": ["r is in Voigt's notation, with x along a, y along b and z normal to both. Symmetry gives the entries that aren't listed, and all change sign in the inverted crystal.", "Each largest value is over all polarisations of the light and directions of the field. The field's sense, which isn't given, is the one that makes r positive, and its parts' signs follow that.", "A field E changes the refractive index n by −n³rE/2.", "The electrons' and the ions' parts are given for the six largest entries only.", "The remaining notes are on the crystal's structure and ground state.", "The gap in r²SCAN is typically 20 to 30% too narrow, by our tests."], "structure": {"cell": {"a": 13.872, "b": 4.418, "c": 10.848, "beta": 103.19}, "sites": [["Cs", "2a", 0, 0.0036, 0], ["Na", "4c", 0.1859, 0.4817, 0.5412], ["Be", "4c", 0.0125, 0.4754, 0.6346], ["Be", "4c", 0.1423, 0.975, 0.7017], ["Be", "4c", 0.2426, 0.4783, 0.0777], ["B", "2b", 0, 0.9692, 0.5], ["B", "4c", 0.1619, 0.4763, 0.8357], ["B", "4c", 0.1661, 0.4908, 0.2758], ["O", "2b", 0, 0.2784, 0.5], ["O", "4c", 0.0538, 0.8116, 0.6011], ["O", "4c", 0.0886, 0.4959, 0.3325], ["O", "4c", 0.1096, 0.3217, 0.7313], ["O", "4c", 0.1553, 0.4941, 0.1478], ["O", "4c", 0.1636, 0.7857, 0.8346], ["O", "4c", 0.2116, 0.3196, 0.9394], ["O", "4c", 0.2386, 0.9826, 0.6422]], "relaxed_in": "r²SCAN", "starting_structure": "a measured one from the Crystallography Open Database"}, "values": {"largest_r_pm_per_V": 0.35, "largest_n3r_pm_per_V": 1.27, "largest_n3r_over_the_permittivity_along_the_field_pm_per_V": 0.22, "of_the_largest_r": {"light_polarised": "at θ = 82° from z and φ = 121° from x", "field": "at θ = 78° from z and φ = 129° from x", "electrons_part_pm_per_V": 0.29, "ions_part_pm_per_V": 0.05, "clamped_permittivity_along_the_field": 5.88, "vibrations_that_give_most": [{"frequency_cm-1": 65, "part_pm_per_V": 0.1, "kinetic_energy": "70% on Cs and 20% on O"}]}, "of_the_largest_n3r_over_the_permittivity": {"light_polarised": "at θ = 82° from z and φ = 125° from x", "field": "at θ = 74° from z and φ = 139° from x", "refractive_index": 1.541, "r_pm_per_V": 0.34, "electrons_part_pm_per_V": 0.24, "ions_part_pm_per_V": 0.1, "clamped_permittivity_along_the_field": 5.74, "vibrations_that_give_most": [{"frequency_cm-1": 65, "part_pm_per_V": 0.12, "kinetic_energy": "70% on Cs and 20% on O"}]}, "r_pm_per_V": {"r22": -0.32, "r43": 0.27, "r32": 0.22, "r61": -0.21, "r63": 0.16, "r52": 0.14, "r41": 0.13, "r12": -0.07}, "electrons_parts_pm_per_V": {"r22": -0.44, "r43": 0.31, "r32": 0.29, "r61": -0.01, "r63": 0.14, "r52": 0.13}, "ions_parts_pm_per_V": {"r22": 0.12, "r43": -0.03, "r32": -0.07, "r61": -0.2, "r63": 0.02, "r52": 0.0}, "refractive_indices_for_light_polarised": {"at θ = 65° from z and φ = 180° from x": 1.536, "along b": 1.543, "at θ = 25° from z and φ = 0° from x": 1.582}}, "ground_state": {"method": "r²SCAN", "program": "dft", "energy_above_hull_meV_per_atom": 7, "magnetic_order": "none"}, "notes_on_the_results": {"notes": ["The electrons' response keeps r²SCAN's own gap, which is about 5.0 eV on its k-mesh, though a mesh can miss the band edges. The cell is clamped, as above its acoustic resonances, so the part that a piezoelectric strain adds is left out.", "An assumed error of 0.06 eV/Å² in the force constants could change the largest r by about 0.05 pm/V.", "The product n³r is largest for about the same light and field as r.", "An assumed error of 0.06 eV/Å² in the force constants could change the r in the largest n³r over the permittivity by about 0.06 pm/V."]}, "run_times": {"this_property": ["r²SCAN DFPT Raman tensors and χ⁽²⁾ with their ground state (29 atoms, 12 k-points, 36-point k-mesh for the density and further k-points of its own for the field's response): 88 s on 16 vCPUs (Intel Xeon).", "r²SCAN DFPT Γ-point phonons, permittivity and Born charges with their ground state (29 atoms, 30 k-points, further k-points of its own for the field's response): 57 s on 16 vCPUs (AMD EPYC).", "Together these used 39 vCPU-minutes."]}}